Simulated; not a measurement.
{"formula": "LuFe6Ga6", "space_group": "Immm", "property": "magnetic ground state among collinear orders", "method": {"name": "r²SCAN", "program": "dft", "known_error": "On metals of V to Ni other than oxides and halides in our tests, it told rightly whether a magnet has a net moment or is an antiferromagnet in 82 of 96, made strong magnets' net moments 14% too large on average, and gave moments to 13 of 22 that have no magnetic order. Its competing phases and elements may have used one too. Put on one zero, their energies agreed within 0.13 meV per atom in nine of ten, but about one magnetic run in fifty ended in another state."}, "notes": ["The moments are spins alone, and a site's is that within a sphere whose radius is about 0.4 of its atom's shortest bond.", "A label such as Fe1 counts that element's sites, in the structure's order.", "The polarisation is averaged over about 0.1 eV.", "Moments that are too large can reverse the polarisation's sign, as they do in iron.", "In our tests r²SCAN made most magnetic metals' net moments too large, a few by over half. A weak moment can be several times too large, and even a large one may not be real."], "caution": "Some of these results are doubtful; see the notes after them.", "values": {"magnetic_order": "ferromagnetic", "kind_of_order_is_decided_in_this_method": true, "net_moment_μB_per_formula_unit": 13.02, "magnetisation_T": 0.83, "site_moments_μB": {"Lu": -0.15, "Fe1": 2.43, "Fe2": 2.4, "Ga1": -0.06, "Ga2": -0.08, "Ga3": -0.08}, "spin_polarisation_at_fermi_level_percent": 52, "list_of_orders": [{"order": "parallel spins", "energy_meV_per_magnetic_atom": 0}, {"order": "spins opposed in none of the Fe1–Fe2 pairs at 2.48 Å and half of the Fe1–Fe1 pairs at 4.11 Å", "energy_meV_per_magnetic_atom": 7.7}, {"order": "spins opposed in none of the Fe1–Fe2 pairs at 2.48 Å and all of the Fe1–Fe1 pairs at 4.11 Å", "energy_meV_per_magnetic_atom": 30}, {"order": "spins opposed in all of the Fe1–Fe2 pairs at 2.48 Å and all of the Fe1–Fe1 pairs at 4.11 Å", "energy_meV_per_magnetic_atom": 302}]}, "structure": {"cell": {"a": 4.993, "b": 8.493, "c": 8.592}, "sites": [["Lu", "2a", 0, 0, 0], ["Fe", "4h", 0, 0.2579, 0.5], ["Fe", "8k", 0.25, 0.25, 0.25], ["Ga", "4g", 0, 0.3322, 0], ["Ga", "4i", 0, 0, 0.3441], ["Ga", "4j", 0.5, 0, 0.1838]], "relaxed_in": "r²SCAN", "starting_structure": "a calculated one from the Materials Project"}, "ground_state": {"method": "r²SCAN", "program": "dft", "energy_above_hull_meV_per_atom": 0}, "notes_on_the_results": {"notes": ["By their coarse meshes of k-points, the list's energies can be several meV off.", "This is the lowest state found from 13 collinear starts. The list's distances and energies, per Fe, are from rougher runs with fewer k-points, on the structure relaxed from parallel spins. With the two compared states relaxed and with the full k-points, the best other state lies 7.1 meV per Fe higher. The best other state turns over less often than the simplest orders do, as with two layers up and two down. Against parallel spins, one of the simplest lies at +28 meV per Fe with the full k-points, and any that had only a rougher run may lie lower. The list leaves out further states, from +122 up."]}}